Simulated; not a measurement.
{"formula": "Ge3N4", "space_group": "Fd-3m", "property": "relaxed structure and ground state", "method": {"name": "r²SCAN-L", "program": "VASP 6.6.1", "in_general": "The crystal is relaxed with density functional theory in VASP, a plane-wave PAW code, using r²SCAN-L, a meta-GGA functional that takes the density's Laplacian in place of the orbitals' kinetic energy, with spin. DFT starts from a learned potential's guess (PET-MAD or PET-OMat) where that lies near the starting structure, and from the starting structure too where the guess goes far. A few collinear magnetic orders are tried wherever a moment survives, and the relaxation keeps the starting symmetry unless such an order lowers it. All this is at 0 K, for perfectly ordered crystals, without zero-point energy, spin–orbit coupling, a Hubbard U or long-range dispersion forces. VASP gives the energies, forces and stresses, and our own optimiser moves the atoms and the cell, with the stress corrected for the finite cutoff. With moments it converges badly in VASP at these settings. In our tests on 16 small magnets a tenth of its runs failed, and only four crystals had a result after four or more hours on 16 CPUs. Four elements that it doesn't take here converged in it to energies that seem too low by over 0.1 eV per atom, and a compound could do the same.", "caveats": ["In our tests this functional took one or more elements, which it isn't run on, to energies that seem too low by over 0.1 eV per atom. A compound could do the same."]}, "structure": {"origin_choice": 2, "cell": {"a": 8.249}, "sites": [["Ge", "8a", 0.125, 0.125, 0.125], ["Ge", "16d", 0.5, 0.5, 0.5], ["N", "32e", 0.2582, 0.2582, 0.2582]], "relaxed_in": "r²SCAN-L", "starting_structure": "a calculated one from the Materials Project", "before_relaxation": {"space_group": "Fd-3m", "origin_choice": 2, "cell": {"a": 8.312}, "sites": [["Ge", "8a", 0.125, 0.125, 0.125], ["Ge", "16d", 0.5, 0.5, 0.5], ["N", "32e", 0.2582, 0.2582, 0.2582]]}}, "values": {"volume_Å3_per_atom": 10.02, "density_g_per_cm3": 6.48, "formation_energy_eV_per_atom": 0.012, "band_gap_eV": 2.26, "least_direct_gap_eV": 2.27, "magnetic_order": "none"}, "notes_on_the_results": {"notes": ["Relaxed Ge₃N₄: space group Fd-3m, 14 atoms in the primitive cell, 10.02 Å³ per atom, 6.48 g/cm³", "Neighbours: Ge1 has 4 N at 1.90 Å [GeN₄ tetrahedron]. Ge2 has 6 N at 2.00 Å [GeN₆ octahedron, angles 86 to 94°]. N has 4 Ge (1 at 1.90 and 3 at 2.00 Å). The shortest Ge–Ge distance is 2.92 Å.", "Formation energy: 0.012 eV per atom, from Ge (space group Fd-3m) and N₂ molecules.", "Magnetism: no moments survive from a start with parallel spins.", "Band gap (r²SCAN-L): 2.26 eV, indirect, from a point near k = (0.57, 0.57, 0) to Γ. The least direct gap is 2.27 eV, at Γ. Here k is in the reciprocal axes of the conventional cell."]}, "run_times": {"this_calculation": ["VASP, r²SCAN-L single point, 2 runs (14 atoms): 2.6 min (5×5×5 k-mesh) and 2.7 min (4×4×4 k-mesh, spin-polarised, light settings) on 4 vCPUs (AMD EPYC).", "The learned potential PET-OMat, finite-difference Hessian to precondition DFT's relaxation (14 atoms): 10 s on 4 vCPUs (AMD EPYC).", "VASP, r²SCAN-L relaxation (14 atoms, 4×4×4 k-mesh, 3 steps): 5.0 min on 4 vCPUs (AMD EPYC).", "VASP, r²SCAN-L single point with band energies (14 atoms, 4×4×4 k-mesh, bands at 41 k-points): 4.4 min on 4 vCPUs (AMD EPYC).", "Together these used 59 vCPU-minutes."]}}